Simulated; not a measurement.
{"film": "amorphous In–Ga oxide (In:Ga = 1:5)", "defect": "one H in an oxygen vacancy", "method": "Plane-wave PAW DFT in VASP 6.6.1, with the potentials In_d, Ga_d_GW, Zn, O and H, at 450 eV, in a periodic amorphous cell of about 72 metal atoms, made self-consistent at the one k-point (¼, ¼, ¼). Each run begins with a rough one in PBEsol, which in a charged cell gives a BRMIX warning, as it starts from neutral atoms. Every run is a single point at a structure that r²SCAN relaxed in our DFT code, in a cell that a learned potential had quenched. A defect's structure is a minimum from a search about one site. It needn't be the lowest there, nor its charge the stable one. The cell has one defect for about 100 O, and a uniform background cancels any charge. Its O are matched to the perfect film's by the least movement, which also names any vacant site, and a distance from the defect is from the nearest of that site and its H. r²SCAN and LAK are meta-GGAs, and HSE06 is a screened hybrid. A shift is a core electron's binding energy, as XPS sees it, less its element's mean in the perfect cell. An initial-state shift has no hole, and is that of the depth of r²SCAN's 1s level, for the metals too. A shift with the hole comes from the cost in total energy of taking an electron from one atom's O 1s, In 3d, Ga 2p or Zn 2p shell and out of the cell, while the valence electrons relax, without spin, and the atoms and the other core electrons are held. That cost less the 1s level's depth is set against its mean over eight O, or two atoms of that metal, drawn at random from the perfect cell, and the difference is added to the initial-state shift. A defect's cell is aligned with the perfect one on the levels of the half of the atoms that lie furthest from the defect. The atoms described are any hydroxyl's O, the nearest metal to any H on metal and, where electrons are trapped, the nearby metal or pair of metals whose spheres gain most s electrons in r²SCAN. Beside an H, those must also match the metals that hold the electrons in our DFT code. If that leaves no O or no metal, the most changed one is added, which is that within 4 Å whose 1s level the defect moves most, up or down. In, Ga and Zn count as bonded to O within 2.65, 2.35 and 2.5 Å, and to H within 2.45, 2.2 and 2.25, and H to O within 1.3.", "film's_making": "The film is modelled by 8 cubic, periodic and stoichiometric cells of 180 atoms, with no surface and no hydrogen of their own. A learned potential cooled each from a melt, at 10 K/ps from 1,900 to 700 K, at no pressure. r²SCAN relaxed the cells to zero pressure, though a cube keeps a shear stress of about 1 GPa, and aged them: it put a vacancy (neutral, and +2) or a proton at each O, or a hydride beside each metal atom, relaxed, undid that and relaxed again, and kept any form that was over 0.04 eV lower with no O–O or metal–metal bond. A wider search can still find lower ones. A sputtered or ALD film isn't made so, and its structure may differ.", "known_errors": "An initial-state shift can have the wrong sign beside a defect: in our first 450 or so defects, r²SCAN's hole added 0.4 to 1.0 eV at a hydroxyl, and took 0.3 to 1.0 eV from a metal with trapped electrons, 0.2 ± 0.1 from a hydride's metal and 0.1 ± 0.2 from an O beside a vacancy. Beside a charged defect that was alone, with no free carriers, the shifts would be roughly 0.2 eV higher for each positive charge and lower for each negative one, which can be 100% of them, and that isn't added. The few drawn atoms leave the zero of the shifts with a hole unsure by about 0.04 eV, or 8% of a shift of 0.5 eV. In five defects' cells, a cutoff of 600 eV or four k-points moved r²SCAN's shifts by at most 0.01 eV, or 2% of their mean size. Between gases, such shifts were within about 5% of those of PySCF with all electrons, though each metal had only two or three gases. No larger cell was tried, and no second code has repeated a film.", "lab_check": "Against hydroxyls' measured O 1s shifts in eight crystalline hydroxides and oxyhydroxides, r²SCAN's were 14% (0.16 eV) off on average, mostly too small, which passes our bar of 25%. LAK's and HSE06's were 12% off. In amorphous InGaZnO₄, ZnGa₂O₄ and ZnAl₂O₄, seven separations of O 1s from a metal's line, less the same in that metal's own oxide, were 92% (0.23 eV) off in r²SCAN, which misses that bar, though the sources themselves scatter by 0.1 to 0.3 eV. The shifts of metal–metal bonds in GaSe and InSe had the right sign and were 33% too small, but are too few for a test. No shift at a vacancy or a hydride was checked.", "series": "XPS shifts: single H atoms in oxygen vacancies in amorphous In–Ga oxide (In:Ga = 1:5)", "cell": {"name": "cell 5, site 147", "atoms_with_no_defect": "In12 Ga60 O108", "side_Å": 12.96, "film's_density_g/cm³": 5.5}, "charge": "+1", "hydrogen_is": "H on metal", "metals_about_the_vacant_site_in_the_perfect_film": "Ga3", "atoms_within_4_Å_of_the_defect_or_described_below,_by_their_numbers_in_this_cell,_xyz_in_Å": "the vacant site: 0.27 -0.34 0.23; H 179: 0.00 0.00 0.00; Ga 62: -0.34 1.56 -0.05; Ga 43: -0.47 -1.72 -0.56; O 78: 1.19 -1.90 0.43; Ga 36: 1.40 -0.88 1.97; O 127: -1.70 -0.93 -1.69; O 72: -1.59 1.70 1.30; O 130: 0.93 0.74 2.60; O 166: 0.93 -0.79 -2.43; O 100: 1.16 1.97 -1.72; O 92: -1.31 2.13 -1.51; O 86: 0.94 2.73 0.75; Ga 15: 2.22 0.50 -2.02; O 97: 0.28 -1.96 3.01; O 93: -1.75 -2.91 0.27; Ga 63: -0.82 -0.38 -3.24; O 85: 0.15 -3.20 -1.60; O 87: 3.51 -0.15 -0.81; Ga 60: 1.48 -3.67 -0.36; Ga 65: -0.88 1.89 3.03; O 95: 3.17 -1.09 2.55; Ga 35: 1.78 2.41 2.37; O 98: -3.69 -0.06 1.03; O 144: 3.61 1.42 1.44", "about_this_form": ["A wider search in r²SCAN has since found a lower form at this site and charge."], "atoms": [{"line": "O 1s of atom 87", "is": "the most changed O within 4 Å", "neighbours_(and_how_many_O_each_metal_has)": "Ga at 1.84 Å (4 O), Ga at 1.89 Å (4 O), Ga at 2.24 Å (5 O)", "from_the_defect_Å": 3.41, "in_the_perfect_film": "Ga at 1.86 Å (4 O), Ga at 1.86 Å (5 O), Ga at 2.32 Å (5 O)", "moved_from_there_Å": 0.06, "initial-state_shift_in_r²SCAN_eV": 0.33, "of_which_the_change_from_the_perfect_film_eV": 0.26, "shift_with_the_hole_eV": {"r²SCAN": 0.16, "LAK": 0.18, "HSE06": 0.17}}, {"line": "Ga 2p of atom 62", "is": "the nearest metal to an H on metal", "neighbours": "O at 1.84, 1.85, 1.90 and 2.28 Å; H at 1.59 Å; nearest metal Ga at 2.99 Å", "from_the_defect_Å": 1.59, "in_the_perfect_film": "O at 1.85, 1.85, 1.90, 1.90 and 2.23 Å; nearest metal Ga at 3.00 Å", "moved_from_there_Å": 0.12, "initial-state_shift_in_r²SCAN_eV": -0.22, "of_which_the_change_from_the_perfect_film_eV": -0.13, "shift_with_the_hole_eV": {"r²SCAN": -0.42, "LAK": -0.43, "HSE06": -0.44}}], "other_atoms_within_4_Å": {"columns": "the atom (and its neighbours), its distance from the defect in Å, its initial-state shift in r²SCAN, and the change in that from the perfect film, in eV", "rows": ["Ga 43 (4 O and 1 H, was 4 O) 1.76 0.15 0.11", "O 78 (Ga3) 1.82 0.26 0.04", "Ga 36 (4 O, was 5 O) 2.15 0.06 -0.07", "O 127 (Ga3) 2.57 -0.04 -0.12", "O 72 (Ga3) 2.67 -0.69 -0.14", "O 130 (Ga3) 2.69 -0.25 -0.11", "O 166 (Ga3) 2.72 0.36 -0.16", "O 100 (Ga4) 2.86 -0.03 -0.11", "O 92 (InGa2) 2.92 -0.19 -0.07", "O 86 (Ga3) 2.98 -0.08 -0.22", "Ga 15 (4 O) 3.05 0.37 0.02", "O 97 (Ga3) 3.22 0.14 -0.08", "O 93 (InGa2) 3.26 0.04 -0.03", "Ga 63 (5 O, was 4 O) 3.36 0.10 -0.05", "O 85 (Ga4, was Ga3) 3.40 -0.18 -0.16", "Ga 60 (5 O) 3.59 0.10 0.13", "Ga 65 (5 O, was 4 O) 3.68 -0.40 -0.15", "O 95 (Ga3, was Ga4) 3.79 0.35 0.03", "Ga 35 (5 O, was 4 O) 3.80 -0.40 -0.15", "O 98 (InGa2) 3.83 -0.44 -0.01", "O 144 (Ga3, was Ga2) 3.96 -0.33 0.07"]}, "initial-state_shifts_in_r²SCAN_of_the_cell's_107_O": {"mean_change_from_the_perfect_film_of_the_15_within_4_Å_eV": -0.06, "greatest_eV": {"here": 1.2, "at_the_same_sites_in_the_perfect_film": 0.7}, "number_over_+0.8_eV": {"here": 2, "at_the_same_sites_in_the_perfect_film": 0}}, "rough_addition_to_the_shifts_beside_the_defect_if_it_were_alone,_with_no_background_or_free_carriers,_as_a_point_charge_in_the_film's_calculated_static_permittivity_eV": 0.22, "mean_seconds_for_one_hole_on_16_vCPUs,_with_the_last_two_starting_from_r²SCAN's_orbitals": {"the start in PBEsol": 230, "r²SCAN": 368, "LAK": 460, "HSE06": 2522}, "run_times": ["r²SCAN ground state, with core levels and field gradients, in VASP, 2 runs (180 atoms): 727 to 736 s each on 16 vCPUs (AMD EPYC, Intel Xeon).", "single points with a core hole in r²SCAN, then LAK, then HSE06, in VASP, 2 runs (180 atoms): 3,355 to 3,808 s each on 16 vCPUs (AMD EPYC).", "LAK ground state, with core levels and field gradients, in VASP (180 atoms): 888 s on 16 vCPUs (AMD EPYC).", "HSE06 ground state, with core levels and field gradients, in VASP (180 atoms): 2,283 s on 16 vCPUs (Intel Xeon)."]}